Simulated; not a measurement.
{"formula": "Ta5Al4", "space_group": "P6_3/mcm", "property": "optical response and colour of a metal", "method": {"name": "r²SCAN", "program": "dft", "known_error": "In our tests on 21 metals, its reflectance near 633 nm missed the measured one by 4 percentage points in the median, but by 19 to 28 in copper, TiN and AuAl₂, and in an earlier test by 38 in VN."}, "notes": ["The spectrum is that of independent particles, without local fields or spin–orbit coupling. The free electrons' damping isn't calculated, but taken as 0.1 eV. The transitions between bands are smeared by 0.1 eV, and their lifetimes, which would smooth peaks and dips, are left out.", "A reflectance is a flat surface's at normal incidence, and the colour is that of its mirror reflection in daylight. They and ε are means over polarisations. The film is free-standing and has that mean ε, and the sunlight is AM1.5G. The sphere is far smaller than the wavelength, and a value for a range is a mean over photon energy.", "The lowest plasmon is taken as the first energy at which ε₁ rises through zero with an ε₂ under 2, or under 5 if that zero is sharp. The strongest peak of energy loss can lie far higher. Over 8 eV ε₁ often grazes zero, so the plasmon can be many eV wide, and another zero could have counted. Its energy hasn't been tested against measurement."], "structure": {"cell": {"a": 7.977, "c": 5.445}, "sites": [["Ta", "4d", "1/3", "2/3", 0], ["Ta", "6g", 0.2805, 0, 0.25], ["Al", "2b", 0, 0, 0], ["Al", "6g", 0.6143, 0, 0.25]], "relaxed_in": "r²SCAN", "starting_structure": "a calculated one from the Alexandria database"}, "values": {"unscreened_plasma_energy_of_free_electrons_eV": 2.75, "least_unscreened_plasma_energy_over_polarisations_eV": 2.55, "polarisation_of_plasmon_and_onset": "along c", "lowest_plasmon_eV": 19.4, "interband_onset_eV": null, "reflectance_percent": {"450 nm": 47, "550 nm": 51, "633 nm": 52, "650 nm": 53}, "permittivity_at_633_nm": {"ε1": 2.5, "ε2": 20}, "interband_ε2": {"0.5 eV": 57, "0.75 eV": 50, "1 eV": 40, "1.25 eV": 36, "1.5 eV": 29, "2 eV": 20, "3 eV": 17, "5 eV": 10}, "colour_CIELAB": {"L*": 77, "a*": 0, "b*": 4, "C*": 4}, "sunlight_absorbed_by_an_opaque_piece_percent": 44, "daylight_through_a_10_nm_film_percent": 23, "width_of_hyperbolic_range_eV": 0.0, "absorption_of_a_small_sphere_in_water_um2_per_um3": {"400 to 700 nm": 13, "700 to 1350 nm": 4.6}, "mean_interband_ε2_from_800_to_2500_nm": 41}, "ground_state": {"method": "r²SCAN", "program": "dft", "energy_above_hull_meV_per_atom": 78, "magnetic_order": "none"}, "notes_on_the_results": {"notes": ["The free electrons' plasma energy is 2.75 eV (2.5 across c and 3.1 along c). The plasmon is given for light polarised along c, where the crystal conducts best. That polarisation's ε₁ first rises through zero at 0.54 eV, but with an ε₂ of 61 that is too damped to count as a plasmon. The lowest zero that is sharp, or has little loss, is the plasmon at 19.40 eV.", "For light polarised along c, the ε₂ of the transitions between bands is already over 1 at 0.3 eV, the lowest energy that is looked at, so no onset is given. A clear window, in which it stays under 1 just above the plasmon, is looked for only where the plasmon lies under 5 eV.", "At 633 nm, by axis, ε is 4.8 + 21i across c and −2.1 + 19i along c. Depending on the polarisation, it reflects 51% across c and 55% along c, a contrast of 4 points.", "The absorption of a small sphere of it in water has no strong, clear peak between 0.5 and 5 eV, but rises to 45 μm² per μm³ by 5 eV. The sphere's plasmon needs ε₁ near −3.5 and a small ε₂.", "From 4.24 eV to 5.79 eV, ε₁ is negative for one polarisation and positive for another, and that is the widest of several such stretches. But to count as hyperbolic it has to be larger in size than ε₂ in both, and no such range is 0.05 eV wide. Within that stretch it comes nearest at 5.60 eV, where ε is −1.3 + 8.8i across c and 3.2 + 11i along c."]}, "run_times": {"this_property": ["r²SCAN single point with independent-particle optics (18 atoms, 288 k-points, 217 bands, k·p interpolation between the k-points): 2.5 min on 4 vCPUs (Intel Xeon)."]}}